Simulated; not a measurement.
{"formula": "SrPd4Pt2", "space_group": "I4/mmm", "property": "optical response and colour of a metal", "method": {"name": "r²SCAN", "program": "dft", "known_error": "In our tests on 21 metals, its reflectance near 633 nm missed the measured one by 4 percentage points in the median, but by 19 to 28 in copper, TiN and AuAl₂, and in an earlier test by 38 in VN."}, "notes": ["The spectrum is that of independent particles, without local fields or spin–orbit coupling. The free electrons' damping isn't calculated, but taken as 0.1 eV. The transitions between bands are smeared by 0.1 eV, and their lifetimes, which would smooth peaks and dips, are left out.", "A reflectance is a flat surface's at normal incidence, and the colour is that of its mirror reflection in daylight. They and ε are means over polarisations. The film is free-standing and has that mean ε, and the sunlight is AM1.5G. The sphere is far smaller than the wavelength, and a value for a range is a mean over photon energy.", "The lowest plasmon is taken as the first energy at which ε₁ rises through zero with an ε₂ under 2, or under 5 if that zero is sharp."], "values": {"unscreened_plasma_energy_of_free_electrons_eV": 4.76, "least_unscreened_plasma_energy_over_polarisations_eV": 4.33, "polarisation_of_plasmon_and_onset": "along c", "lowest_plasmon_eV": null, "interband_onset_eV": null, "reflectance_percent": {"450 nm": 49, "550 nm": 57, "633 nm": 58, "650 nm": 59}, "permittivity_at_633_nm": {"ε1": -5.3, "ε2": 16}, "interband_ε2": {"0.5 eV": 76, "0.75 eV": 34, "1 eV": 28, "1.25 eV": 26, "1.5 eV": 22, "2 eV": 16, "3 eV": 10, "5 eV": 5.4}, "plasmonic_quality_−ε1/ε2_at_633_nm": 0.34, "colour_CIELAB": {"L*": 80, "a*": -2, "b*": 7, "C*": 7}, "sunlight_absorbed_by_an_opaque_piece_percent": 37, "daylight_through_a_10_nm_film_percent": 29, "width_of_hyperbolic_range_eV": 0.0, "absorption_of_a_small_sphere_in_water_um2_per_um3": {"400 to 700 nm": 20, "700 to 1350 nm": 5.5}, "mean_interband_ε2_from_800_to_2500_nm": 33}, "structure": {"cell": {"a": 6.779, "c": 5.313}, "sites": [["Sr", "2a", 0, 0, 0], ["Pd", "8h", 0.2989, 0.2989, 0], ["Pt", "4d", 0, 0.5, 0.25]], "relaxed_in": "r²SCAN", "starting_structure": "a calculated one from the Alexandria database"}, "ground_state": {"method": "r²SCAN", "program": "dft", "energy_above_hull_meV_per_atom": 71, "magnetic_order": "none"}, "notes_on_the_results": {"notes": ["The free electrons' plasma energy is 4.76 eV (4.3 across c and 5.5 along c). The plasmon is given for light polarised along c, where the crystal conducts best. That polarisation's ε₁ first rises through zero at 7.25 eV, but with an ε₂ of 2.2 that is too damped to count as a plasmon. With such a loss a zero counts only if its width is under a fifth of its energy, and this one's width is 1.98 eV. That polarisation has no plasmon up to 24 eV.", "For light polarised along c, the ε₂ of the transitions between bands is already over 1 at 0.3 eV, the lowest energy that is looked at, so no onset is given.", "At 633 nm, by axis, ε is −2.3 + 16i across c and −11 + 15i along c. Depending on the polarisation, it reflects 53% across c and 67% along c, a contrast of 14 points.", "The absorption of a small sphere of it in water has no strong, clear peak between 0.5 and 5 eV, but rises to 91 μm² per μm³ by 5 eV. The sphere's plasmon needs ε₁ near −3.5 and a small ε₂.", "From 2.99 eV to 3.27 eV, ε₁ is negative for one polarisation and positive for another, and that is the widest of several such stretches. But to count as hyperbolic it has to be larger in size than ε₂ in both, and no such range is 0.05 eV wide. Within that stretch it comes nearest at 3.12 eV, where ε is 0.48 + 10i across c and −4.1 + 11i along c."]}, "run_times": {"this_property": ["r²SCAN single point with independent-particle optics (7 atoms, 8×8×8 k-mesh, 132 bands, k·p interpolation between the k-points): 1.8 min on 4 vCPUs (AMD EPYC)."]}}